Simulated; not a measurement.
{"formula": "K2OsO2(OH)4", "space_group": "I4/mmm", "property": "elastic stiffness", "method": {"name": "r²SCAN, from the stresses under small strains with the atoms relaxed, at 0 K", "program": "dft", "known_error": "In our tests of r²SCAN on semiconductors and insulators without moments, the bulk modulus was typically 6% from the measured one (167 crystals), and the shear modulus 4%, mostly too high (57). The strained cells have tetrahedra with Blöchl's correction."}, "notes": ["The values leave out spin–orbit coupling."], "caution": "Some of these results are doubtful; see the notes after them.", "values": {"bulk_modulus_GPa": null, "shear_modulus_GPa": null, "young_modulus_GPa": null, "poisson_ratio": null, "elastically_stable": null, "elastic_constants_GPa": null, "density_g_per_cm3": 4.41}, "structure": {"cell": {"a": 6.366, "c": 6.841}, "sites": [["K", "4d", 0, 0.5, 0.25], ["Os", "2a", 0, 0, 0], ["O", "4e", 0, 0, 0.2594], ["O", "8h", 0.2198, 0.2198, 0], ["H", "8h", 0.3261, 0.3261, 0]], "relaxed_in": "r²SCAN", "starting_structure": "a calculated one from the Materials Project"}, "ground_state": {"method": "r²SCAN", "program": "dft", "energy_above_hull_meV_per_atom": 250, "magnetic_order": "none"}, "notes_on_the_results": {"notes": ["A strain of about 1% moves atoms by up to 0.62 Å, and that cell ends about 145 meV per atom below the relaxed crystal. So the crystal is unstable, or only a small barrier keeps it from a lower structure, and there are no reliable elastic constants. Atoms of the site H move furthest, one of them roughly along [10−1], under the strain ε₂ = +1%, ε₅ = −1.5% (x along a and y in the plane of a and b).", "A linear fit to the stresses all the same gives, in GPa, C₁₁ = 49.3, C₁₂ = 29.2, C₁₃ = 22.8, C₃₃ = 49.0, C₄₄ = −302, C₆₆ = 32.0 (atoms relaxed under strains of about 1%, x along a and y in the plane of a and b). By those the crystal would be mechanically unstable, but such a fit can't show that it is. These numbers may be far off, and don't count as results.", "That fit includes the lower structure's stress, so its numbers aren't this crystal's.", "The remaining notes are on the crystal's structure and ground state.", "In r²SCAN, a gap as narrow as this crystal's is often half the real one, or less."]}, "run_times": {"this_property": ["r²SCAN relaxation in a fixed cell for the elastic constants, 4 runs (13 atoms, 12×12×12 k-mesh): from 12 s (5 steps) to 41 s (14 steps) on 16 vCPUs (AMD EPYC), summing to 94 s."]}}